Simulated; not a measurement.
{"formula": "VB2", "space_group": "P6/mmm", "property": "the elastic constants, and the bulk, shear and Young's moduli", "method": {"name": "small strains, starting from the crystal as relaxed in rVV10", "program": "VASP 6.6.1", "run_in": "rVV10", "as_run": ["VASP strained the relaxed crystal, in rVV10."], "in_general": "The cell is strained slightly along each independent direction, its atoms are relaxed, and the elastic constants are read from the stresses, in the ground state's own method and magnetic order. The moduli are Hill's means for a dense polycrystal at 0 K. They say how a perfect crystal gives at first, and nothing of when it yields or breaks. Our DFT code, VASP or ABINIT gives the forces and stresses, and our own scripts fit the constants to them. Outside our DFT code they also relax the atoms, and they correct VASP's stress for its cutoff."}, "notes": ["VASP strained the relaxed crystal, in rVV10."], "structure": {"cell": {"a": 2.997, "c": 3.041}, "sites": [["V", "1a", 0, 0, 0], ["B", "2d", "1/3", "2/3", 0.5]], "relaxed_in": "rVV10", "starting_structure": "a measured one from the Crystallography Open Database"}, "values": {"bulk_modulus_in_GPa": 283, "shear_modulus_in_GPa": 239, "Young's_modulus_in_GPa": 559}, "notes_on_the_results": {"notes": ["Elastic constants in GPa (atoms relaxed under strains of about 2%, x along a and y in the plane of a and b): C₁₁ = 675, C₁₂ = 119, C₁₃ = 128, C₃₃ = 473, C₄₄ = 223.", "A polycrystal, by Hill's mean: bulk modulus 283 GPa, shear modulus 239 GPa, Young's modulus 559 GPa, Poisson's ratio 0.17."]}, "run_times": {"this_calculation": ["The learned potential PET-OMat, finite-difference Hessian to precondition DFT's relaxation, 4 runs (3 atoms): 1 to 12 s each on 4 vCPUs (AMD EPYC), summing to 24 s.", "VASP, rVV10 relaxation in a fixed cell for the elastic constants, 4 runs (3 atoms, 15,000 k-points): from 52 s (1 step) to 5.7 min (2 steps) on 16 vCPUs (AMD EPYC), summing to 11 min.", "Together these used 3.1 vCPU-hours."]}}